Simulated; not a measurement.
{"formula": "UN", "space_group": "R-3m", "property": "electric field gradients and quadrupole couplings", "method": {"name": "r²SCAN", "program": "dft", "known_error": "In our tests on 74 crystals, none a known magnet or with a U, 83 quadrupole couplings lay typically 10% from the measured ones, but small ones can be far off, and in four salts with nearly degenerate d orbitals Fe's Mössbauer splittings were mostly 1.6 to 3 times too large."}, "notes": ["The gradients are for atoms at rest. Vzz is the tensor's principal value of largest size. A coupling is the size of eQVzz/h, for the isotope's tabulated quadrupole moment Q (Stone, IAEA, INDC(NDS)-0833, 2021).", "Spin–orbit coupling is left out, which can move the gradients at and beside U. In our tests it moved some heavy elements' by next to nothing, and Bi's in Bi₂Se₃ by over half.", "The gradients are those of the magnetic state, whose order, uneven filling of the orbitals or slight distortion can give a site a gradient or an asymmetry that the structure's symmetry forbids. Where it makes a site's atoms differ, the largest is given. An NQR line leaves out the hyperfine field of that order, which would split it.", "The remaining notes are on the crystal's structure and ground state.", "DFT can miss strong correlation in the 5f bands of uranium, so the real states at the Fermi level may be quite different.", "r²SCAN can give a metal moments that are too large, or that the real one lacks, and can choose the wrong order."], "caution": "The crystal's structure or ground state is in some doubt; see the notes after the results.", "values": {"sites": {"U": {"Vzz_1e21_V_per_m2": null}, "N": {"Vzz_1e21_V_per_m2": -0.42, "asymmetry": 0.0, "Vzz_axis": "along c", "isotope": "14N", "quadrupole_coupling_size_MHz": 0.207, "highest_NQR_line_MHz": 0.155}}}, "structure": {"cell": {"a": 3.412, "c": 8.805}, "sites": [["U", "3a", 0, 0, 0], ["N", "3b", 0, 0, 0.5]], "relaxed_in": "r²SCAN", "starting_structure": "a measured one from the Crystallography Open Database"}, "ground_state": {"method": "r²SCAN", "program": "dft", "energy_above_hull_meV_per_atom": 0, "magnetic_order": "antiferromagnetic"}, "notes_on_the_results": {"notes": ["In 10²¹ V/m², Vzz comes out as −1.0 (asymmetry 0.00) at U. That isn't given as a value, since the f shell may be partly filled, and this calculation can't be relied on for which of its orbitals are filled.", "By Löwdin's projections, N's p orbital along the axis of Vzz holds 1.32 electrons, and the two across it 1.31 each on average. These counts move charge from anions to cations, so they compare only between sites with like neighbours, and to about 0.03 electron. In our tests an imbalance of under 0.2 electron followed the gradient poorly.", "The remaining notes are on the crystal's structure and ground state.", "The crystal's relaxation began in space group Fm-3m with 2 atoms in the primitive cell, and didn't keep that symmetry.", "A partly filled 5f shell has several states in r²SCAN, and a calculation can end in one that is up to 0.1 eV per atom above the lowest, with another gap and another ranking of the magnetic orders. In our tests, r²SCAN's volumes for metals with moments on uranium ran from 4% too small to 7% too large. An order of the 5f electrons can distort a crystal far more here than it really does: in our tests it strained a cubic one by 3.5%. In our tests against measurement, r²SCAN bound U₂N₃ too strongly, by 0.12 to 0.15 eV per atom, though it had UN's formation energy right.", "The ground state's moments on uranium are the spins alone, without the orbital moments that spin–orbit coupling brings. The real moments on uranium, and their order, may be quite different, and in many such metals they vanish.", "Against the structure on which the magnetic orders were first compared, the lowest one's relaxation strains the crystal by up to 4.0%.", "Spin–orbit coupling takes the ground state's density of states at the Fermi level from 0.60 to 0.73 per eV per atom."]}, "run_times": {"this_property": ["r²SCAN single point with electric field gradients, 2 runs (4 atoms, spin-polarised): 52 s (6,912 k-points) and 2.0 min (19,652 k-points) on 16 vCPUs (AMD EPYC).", "r²SCAN single point (4 atoms, 4,000 k-points, spin-polarised): 37 s on 16 vCPUs (AMD EPYC).", "Together these used 55 vCPU-minutes."]}}